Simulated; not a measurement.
{"formula": "La2MgCrO6", "space_group": "P-1", "property": "electric field gradients and quadrupole couplings", "method": {"name": "r²SCAN+U (U = 1 eV on Cr)", "program": "dft", "known_error": "In our tests on 74 crystals, none a known magnet or with a U, 83 quadrupole couplings lay typically 10% from the measured ones, but small ones can be far off, and in four salts with nearly degenerate d orbitals Fe's Mössbauer splittings were mostly 1.6 to 3 times too large."}, "notes": ["The gradients are for atoms at rest. Vzz is the tensor's principal value of largest size. A coupling is the size of eQVzz/h, for the isotope's tabulated quadrupole moment Q (Stone, IAEA, INDC(NDS)-0833, 2021). A site's number counts its element's sites in the structure's order.", "The gradients are those of the magnetic state, whose order, uneven filling of the orbitals or slight distortion can give a site a gradient or an asymmetry that the structure's symmetry forbids. Where it makes a site's atoms differ, the largest is given. An NQR line leaves out the hyperfine field of that order, which would split it.", "The remaining notes are on the crystal's structure and ground state.", "r²SCAN+U can choose the wrong magnetic order, or give one to a crystal that really has none.", "With a U, an order of the d orbitals can distort a crystal far more than it really does."], "caution": "Some of these results are doubtful; see the notes after them.", "structure": {"cell": {"a": 5.44, "b": 5.469, "c": 5.502, "alpha": 60.39, "beta": 60.67, "gamma": 89.81}, "sites": [["La", "2i", 0.2437, 0.743, 0.5056], ["Mg", "1a", 0, 0, 0], ["Cr", "1e", 0.5, 0.5, 0], ["O", "2i", 0.2147, 0.2995, 0.0047], ["O", "2i", 0.2215, 0.2982, 0.4896], ["O", "2i", 0.334, 0.8133, 0.9313]], "relaxed_in": "r²SCAN+U (U = 1 eV on Cr)", "starting_structure": "a calculated one from the Materials Project"}, "values": {"sites": {"La": {"Vzz_1e21_V_per_m2": -9.02, "asymmetry": 0.52, "Vzz_axis": "towards a neighbouring O", "isotope": "139La", "quadrupole_coupling_size_MHz": 44.9, "highest_NQR_line_MHz": 9.35}, "Mg": {"Vzz_1e21_V_per_m2": -0.26, "asymmetry": 0.33, "isotope": "25Mg", "quadrupole_coupling_size_MHz": 1.25, "highest_NQR_line_MHz": 0.368}, "Cr": {"Vzz_1e21_V_per_m2": -8.75, "asymmetry": 0.05, "isotope": "53Cr", "quadrupole_coupling_size_MHz": 31.7, "highest_NQR_line_MHz": 15.9}, "O1": {"Vzz_1e21_V_per_m2": -2.55, "asymmetry": 0.84, "isotope": "17O", "quadrupole_coupling_size_MHz": 1.58, "highest_NQR_line_MHz": 0.429}, "O2": {"Vzz_1e21_V_per_m2": 2.98, "asymmetry": 0.14, "isotope": "17O", "quadrupole_coupling_size_MHz": 1.84, "highest_NQR_line_MHz": 0.551}, "O3": {"Vzz_1e21_V_per_m2": -2.92, "asymmetry": 0.79, "isotope": "17O", "quadrupole_coupling_size_MHz": 1.81, "highest_NQR_line_MHz": 0.494}}}, "ground_state": {"method": "r²SCAN+U", "program": "dft", "energy_above_hull_meV_per_atom": 0, "magnetic_order": "antiferromagnetic"}, "notes_on_the_results": {"notes": ["Where the asymmetry is near 1, Vzz's sign and axis say little.", "The remaining notes are on the crystal's structure and ground state.", "The crystal's relaxation began in space group R-3 with 10 atoms in the primitive cell, and didn't keep that symmetry.", "The electrons with a U may settle in several states, and this is the lowest that a search found in this cell.", "In our tests on oxides of tetravalent or pentavalent Cr, so narrow a gap in r²SCAN with a U was typically a quarter of HSE06's. So it may be several times too narrow, though the only one that we could set against measurement was too wide."]}, "run_times": {"this_property": ["r²SCAN+U single point with electric field gradients (20 atoms, 196 k-points, spin-polarised): 35 s on 16 vCPUs (AMD EPYC)."]}}